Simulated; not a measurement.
{"film": "amorphous In–Ga–Zn oxide (In:Ga:Zn = 1:1:2)", "defect": "a proton", "series": "Protons in whole cells of amorphous In–Ga–Zn oxides, from film to film", "method": "Plane-wave PAW DFT in our DFT code, at the one k-point (¼, ¼, ¼) and at the film's own fixed lattice. r²SCAN found the structures, with the middle of a smooth cutoff at 330 eV in the searches and then at 540 eV. HSE06, DD-PBE0 and HISS are single points at those structures, at 510 eV. DD-PBE0 has 1/ε∞ = 0.28 of exact exchange, by the film's calculated ε∞, and HISS is a double range-separated hybrid. An even number of electrons was relaxed without spin, and then tested for a lower magnetic state in r²SCAN, but not in the hybrids. \"HSE06, relaxed\" has each structure converged again in HSE06. The search alone was at the k-point (½, ½, ½). A site is named by the metals about its O in the perfect film. The proton was relaxed from three starts on every O, and from more on the lower ones, with no anneal of the film. The hydride was relaxed in holes throughout the cell, and again about the lowest. A minimum or a hop wasn't kept if its atoms that move over 0.5 Å are 20 or more, and form a chain across the cell, and so join their own images. A glass can relax for good when it's disturbed. So at low or limiting minima the defect was undone and the film relaxed, and any gain of over 0.05 eV was added back there, and at each minimum that is nearer to that film than to the first. That test can miss a gain, so a low site may still owe some of its depth to one. It can also find a gain that a form hadn't taken, which puts that form too high. H⁻ was also searched at a few single sites of the same cell, at (¼, ¼, ¼) and with its hops. The lowest of those forms count too where, after tests for a chain and for a gain, they lie clearly under the others in r²SCAN or in a hybrid's single point. At −1, H was also searched throughout the cell as a hydroxyl beside two electrons that metals trap, mostly by drawing two metals together as the O between them made way. That search was at (¼, ¼, ¼), and passed over any form whose undoing left the glass itself lower. Each such form has its own correction for images. It had no hops, so how fast it arises is unknown. Hops between those minima were then tried in rounds, the likeliest to carry the flow first, by nudged elastic bands or from guessed saddles, and each saddle was converged and relaxed down both sides. It gets the lesser of their gains, and lies no lower than either. A converged elastic band also joins its own ends, at its top, and a low one that failed to was run longer, with twice the images. A band can step over a narrow saddle or a gain, or pass through a minimum or a hop that spans the cell, and so may join its ends too low. The search paired only minima whose O lie within 3.5 Å in the perfect film, and tried at most two hops between two O. But the film can shift two O together, so a last stage also allowed pairs whose O lie further apart, and any hop that was guessed to be low. It tried those that were likely to lower the way across, in up to six rounds. The long-range barrier is the top of the lowest way that was found from a site to its own periodic image, over the cell's lowest site, without the zero-point energy. The diffusivity D is that of one defect in equilibrium on the whole periodic network, as the mean of three axes. The search aims at the lowest way in any direction, so D is often that of one channel, which repeats from cell to cell. Rates are from harmonic transition-state theory with quantum modes and no thermal expansion, times Skodje and Truhlar's tunnelling factor for a parabolic barrier. A prefactor is one saddle's rate divided by exp(−barrier/kT), so it includes the zero-point energy, which the barrier leaves out. Every method's rate has r²SCAN's prefactor, in which any other mode within 15 cm⁻¹ of zero counts as 15. The modes are the whole cell's, at the search's settings. A site's share of the time includes its vibrations' free energy, and a rate from the lowest site counts only for that site's share. Only the sites and saddles that matter most were converged at 540 eV, and have their own hybrids and modes. The rest keep the search's energies, moved as those moved on average, though a hybrid can reorder them by a few tenths of an eV. A linear fit of ours, of the hybrids' energies to interatomic distances, then picked any further minima of charge +1 that a hybrid might put under the lowest, and up to three of those were converged too. One was passed over if it lay in another relaxed film, or if its own or a neighbour's undoing showed a gain in r²SCAN, or by that fit one of over half its depth in a hybrid. No value is the fit's. It also picked saddles to converge, where their assumed heights made a hybrid's way across seem too low or too high. A step's free energy is never taken as lower than that of either end. Where unconverged minima more than halved D in that way, the weightiest were converged too. A missed hop would make D too low, and a missed deeper site too high. A real film also has rarer and deeper sites than one cell, and other defects that trap, so fewer defects should move more slowly there. A formation energy has the Fermi level at the same method's conduction edge, with the atoms at rest, counts O from ½O₂ and H from ½H₂, and has Kumagai and Oba's correction for a charge's images, as the mean over the cell's converged structures at that charge. The level is the Fermi level at which the lowest forms that were found at the two charges tie, wherever they lie in the cell. It's counted from that edge, so one in the gap is negative. D at the edge is for the Fermi level at the conduction edge, if the proton freely becomes the cell's lowest hydride or, where that was searched, its lowest hydroxyl beside two trapped electrons, which are assumed not to move. It counts H's own three modes in each. A hydride can in fact hop, which may raise it by several decades where the (+1/−1) level is in the gap, while a lower form at −1 would lower it. In, Ga and Zn count as bonded to O within 2.65, 2.35 and 2.5 Å, and to H within 2.45, 2.2 and 2.25. A bond to O is broken or made if it passes that by 0.15 Å on both sides. Each quantity is over those cells that have it. In 2 of the cells a low site came from another search, and is taken to be in equilibrium with the rest, though no hop joins it to the network.", "film's_making": "The film is modelled by 8 cubic, periodic and stoichiometric cells of 162 atoms, with no surface and no hydrogen of their own. A learned potential cooled each from a melt, at 30 K/ps from 1,900 to 700 K, at no pressure. Most compositions were cooled more slowly, but those like this one then tend to crystallise. r²SCAN relaxed the cells to zero pressure, though a cube keeps a shear stress of about 1 GPa, and aged them: it put a vacancy (neutral, and +2) or a proton at each O, or a hydride beside each metal atom, relaxed, undid that and relaxed again, and kept any form that was over 0.04 eV lower with no O–O or metal–metal bond. A wider search can still find lower ones. A sputtered or ALD film isn't made so, and its structure may differ.", "known_errors": {"sites": "In six cells of different compositions, r²SCAN's search for the proton went on with more starts at every O and about 70% more hops, which lowered the lowest site in one, by 0.06 eV. An anneal by a learned potential, of 32 ps at up to 900 K, then led to a deeper site in two, by 0.12 and 0.18 eV (9 and 15% of the long-range barrier), or in all six, by up to 0.5, if changes that span the cell count. None of those cells was of lowered density. Some of a site's depth in a hybrid may be a gain of the film's that r²SCAN lacks. The remaining tests were of defects at single sites in such films. Forms in five compositions were relaxed again in cells eight times as large, in r²SCAN at the lower cutoff and with no new search. Some bare vacancies then gave their electrons to the band, and fell by 0.4 to 1.5 eV (30% of r²SCAN's gap or more), so the small cell can hold forms that a film wouldn't. They were all three neutral ones whose filled level lay within 0.3 eV of the conduction edge, three of 13 from there to 0.7, and seven of nine at +1 within 0.6, but none of 13 deeper forms. With electrons kept at the defect, 39 levels moved by 0.05 eV (root mean square; 4% of that gap), and 81 formation energies by 0.06, but 20 others, in which more than five atoms move over 0.5 Å, by 0.18 (15%). At the same structures, 16 r²SCAN levels differed in VASP by 0.04 eV, and 40 formation energies by 0.07 (root mean squares; 3 and 5% of the gap). From each method's conduction edge, 29 levels lay on average 0.57 eV higher in r²SCAN than in the RPA with G₀W₀'s edge, and 0.40 higher in HSE06 (19 and 14% of G₀W₀'s gap). DD-PBE0's and HISS's differed from the RPA's by 2 and 5% of it (root mean squares), though their gaps are 17% wider. Those tests were made before the hydroxyl was searched at −1. With about twice the starts its energy stayed within 0.05 eV at 17 of 24 sites, fell at six, by up to 0.3 eV (about 25% of r²SCAN's gap), and rose at one, by 0.4. A site then also starts from the whole cell's other minima, which lowered about one in eight, by a median of 0.3 eV and up to 1.2. Others may be missed by as much. In cells eight times as large, 20 forms with two electrons trapped beside one H were relaxed again too. Five of the nine whose filled level lay over r²SCAN's conduction edge or within 0.3 eV of it gave them to the band, but none of 11 deeper ones. With their electrons kept, their levels moved by 0.05 eV (root mean square; 3% of r²SCAN's gap). With the hydroxyl, 13 r²SCAN levels differed in VASP by 0.02 eV (2% of the gap), and 11 lay on average 0.57 eV over the RPA's, HSE06's 0.36 over, DD-PBE0's 0.04 under and HISS's 0.06 over (19, 12, 1 and 2% of G₀W₀'s gap). The correction for images puts its whole charge at the H, which by a model of two point charges lowers its level by about 0.02 eV.", "diffusion": "In six cells of different compositions, r²SCAN's search went on with more starts at every O and about 70% more hops, but within its limits on which minima it pairs. That moved the barrier by at most 0.04 eV (3%), and D at 300 °C by at most 0.4 of a decade. An anneal by a learned potential, of 32 ps at up to 900 K, then led to a deeper site in two, by 0.12 and 0.18 eV (9 and 15% of the barrier, and about a decade in D), or in all six, by up to 0.5, if changes that span the cell count. In 14 cells the lowest site and the two weightiest saddles were converged again in a cell eight times as large, in r²SCAN at the lower cutoff and with no new search. The heights of 27 saddles moved by 0.12 eV (root mean square; 9% of the mean barrier), and by up to 0.3, while 1 didn't converge. None of those cells was of lowered density. Some of a site's depth in a hybrid may be a gain of the film's that r²SCAN lacks. The remaining tests were of single hops in such films. At the full cutoff and with opposite finite differences, 12 hops' r²SCAN prefactors moved by 0.08 of a decade (root mean square; 20%), but the harmonic approximation itself wasn't tested. At the same structures, 31 r²SCAN barriers differed in VASP by 0.05 eV (root mean square; 6%). Against the RPA at the same structures, 36 barriers of defects with H were on average 12% lower in r²SCAN, and 7 to 8% in HSE06 and DD-PBE0, while HISS's scattered by 12%. For 24 of bare vacancies, the root mean square difference was 5% in HSE06 and DD-PBE0, 10% in r²SCAN and 14% in HISS."}, "lab_check": {"sites": "We found no measured thermodynamic level or formation energy of this defect in an amorphous film, so those and their trends with composition are unchecked. r²SCAN and HSE06 make H a shallow donor in crystalline ZnO, In₂O₃ and β-Ga₂O₃, as H or muonium is observed to be, while DD-PBE0 and HISS put its (+1/−1) level 0.3 eV under β-Ga₂O₃'s conduction edge. In dense amorphous InGaZnO₄ each method makes the lowest H⁺ stabler than the lowest H⁻ up to the conduction edge, in all eight cells, and in HSE06 no neutral atom was stable at any of 58 sites, as measured carriers and muons imply. A hydroxyl beside two trapped electrons, which was searched after that check, is stabler than the cell's lowest H⁺ at the edge in one of them in DD-PBE0 and HISS, and in none in r²SCAN or HSE06. With no bar set, H⁻'s filled level there (at the 50 or so sites where it stood out from the valence band) was on average 27% shallower in HSE06 than a measured state that grows with H but may be OH's, and 3 to 6% deeper in HISS and DD-PBE0. Five of hydrogen's harmonic wavenumbers in crystalline ZnO and In₂O₃ were 5.3% from measured ones in r²SCAN (root mean square, with the stretches' anharmonicity taken out), which just misses our bar of 5%. HSE06's gap of amorphous InGaZnO₄ is 21% under measured ones, and DD-PBE0's and HISS's are 8 to 9% over.", "diffusion": "For H⁺ in crystalline In₂O₃, HSE06's diffusivity at 450 °C was 6 times the measured one, within our bar of 30 times, but its activation energy was 44% (0.21 eV) too high, which misses our bar of 25%. In amorphous InGaZnO₄, HSE06's diffusivity (a geometric mean of eight cells) was off from four measured ones by a factor of 12 (from the logarithms' root mean square), within the bar of 30, being about 12 times too low at 100 °C and 19 times too high at 400. Its activation energy was 54% (0.44 eV) over the slope through those four, which misses the bar of 25%, and the other methods' were 46 to 68% over. The search was widened after the first comparison, in which HSE06 had a factor of 14 and 61%. The four are from one study, by way of a later paper's figure, of films rich in H whose ratio we took to be 1:1:1, and don't lie on one line: deuterium's slope up to 200 °C is 0.89 eV, and H's from 300 °C is 1.29. In crystalline ZnO, where we set no bar as measured slopes disagree, HSE06's diffusivity at 300 °C was about 85 times two measured ones, which traps may lower. Models of films' anneals and transistors' drift that were built on like calculations have missed their tests against measurements."}, "density_g/cm³": 5.67, "cells": 8, "the level (+1/−1) between a cell's lowest forms, with H⁻ alone at −1, from the conduction edge, in eV": {"cells": 8, "mean": {"r²SCAN": 0.99, "HSE06": 0.82, "DD-PBE0": 0.4, "HISS": 0.46, "HSE06, relaxed": 0.79}, "standard_deviation": {"r²SCAN": 0.13, "HSE06": 0.13, "DD-PBE0": 0.13, "HISS": 0.13, "HSE06, relaxed": 0.13}, "least": {"r²SCAN": 0.72, "HSE06": 0.55, "DD-PBE0": 0.14, "HISS": 0.18, "HSE06, relaxed": 0.53}, "most": {"r²SCAN": 1.12, "HSE06": 0.95, "DD-PBE0": 0.53, "HISS": 0.58, "HSE06, relaxed": 0.91}, "note": "In one of those cells a low site came from another search, which did anneal the film."}, "the level (+1/−1) between a cell's lowest forms, with the lower of H⁻ and a hydroxyl beside two trapped electrons, from the conduction edge, in eV": {"cells": 8, "mean": {"r²SCAN": 0.7, "HSE06": 0.51, "DD-PBE0": 0.11, "HISS": 0.25, "HSE06, relaxed": 0.48}, "standard_deviation": {"r²SCAN": 0.21, "HSE06": 0.2, "DD-PBE0": 0.2, "HISS": 0.22, "HSE06, relaxed": 0.19}, "least": {"r²SCAN": 0.3, "HSE06": 0.13, "DD-PBE0": -0.27, "HISS": -0.16, "HSE06, relaxed": 0.11}, "most": {"r²SCAN": 0.97, "HSE06": 0.75, "DD-PBE0": 0.36, "HISS": 0.52, "HSE06, relaxed": 0.72}, "note": "In 2 of those cells it rests on a trap that is shallow in r²SCAN, and half or more of such forms ionised in a larger cell. In one of those cells a low site came from another search, which did anneal the film."}, "a cell's lowest formation energy at charge +1, with the Fermi level at the conduction edge, in eV": {"cells": 8, "mean": {"r²SCAN": -1.2, "HSE06": -1.03, "DD-PBE0": -0.63, "HISS": -0.73, "HSE06, relaxed": -1.0}, "standard_deviation": {"r²SCAN": 0.15, "HSE06": 0.16, "DD-PBE0": 0.16, "HISS": 0.15, "HSE06, relaxed": 0.16}, "least": {"r²SCAN": -1.43, "HSE06": -1.29, "DD-PBE0": -0.88, "HISS": -0.95, "HSE06, relaxed": -1.27}, "most": {"r²SCAN": -0.96, "HSE06": -0.82, "DD-PBE0": -0.42, "HISS": -0.57, "HSE06, relaxed": -0.79}, "note": "In one of those cells a low site came from another search, which did anneal the film."}, "a cell's lowest formation energy at charge −1 as H⁻, with the Fermi level at the conduction edge, in eV": {"cells": 8, "mean": {"r²SCAN": 0.79, "HSE06": 0.61, "DD-PBE0": 0.18, "HISS": 0.18, "HSE06, relaxed": 0.58}, "standard_deviation": {"r²SCAN": 0.19, "HSE06": 0.21, "DD-PBE0": 0.21, "HISS": 0.23, "HSE06, relaxed": 0.22}, "least": {"r²SCAN": 0.49, "HSE06": 0.29, "DD-PBE0": -0.15, "HISS": -0.2, "HSE06, relaxed": 0.26}, "most": {"r²SCAN": 1.1, "HSE06": 1.01, "DD-PBE0": 0.56, "HISS": 0.54, "HSE06, relaxed": 0.98}, "note": "In one of those cells a low site came from another search, which did anneal the film."}, "the long-range barrier at charge +1, in eV": {"cells": 8, "mean": {"r²SCAN": 1.21, "HSE06": 1.27, "DD-PBE0": 1.29, "HISS": 1.39, "HSE06, relaxed": 1.27}, "standard_deviation": {"r²SCAN": 0.16, "HSE06": 0.16, "DD-PBE0": 0.15, "HISS": 0.15, "HSE06, relaxed": 0.15}, "least": {"r²SCAN": 0.98, "HSE06": 0.97, "DD-PBE0": 1.01, "HISS": 1.2, "HSE06, relaxed": 0.99}, "most": {"r²SCAN": 1.4, "HSE06": 1.48, "DD-PBE0": 1.52, "HISS": 1.65, "HSE06, relaxed": 1.48}, "note": "In one of those cells a low site came from another search, which did anneal the film."}, "D's activation energy from 100 to 400 °C, in eV": {"cells": 8, "mean": {"r²SCAN": 1.16, "HSE06": 1.2, "DD-PBE0": 1.21, "HISS": 1.26, "HSE06, relaxed": 1.19}, "standard_deviation": {"r²SCAN": 0.15, "HSE06": 0.17, "DD-PBE0": 0.17, "HISS": 0.17, "HSE06, relaxed": 0.17}, "least": {"r²SCAN": 0.94, "HSE06": 0.92, "DD-PBE0": 0.91, "HISS": 0.99, "HSE06, relaxed": 0.91}, "most": {"r²SCAN": 1.34, "HSE06": 1.42, "DD-PBE0": 1.42, "HISS": 1.48, "HSE06, relaxed": 1.42}, "note": "In one of those cells a low site came from another search, which did anneal the film."}, "the formation energy at charge +1 at the top of the lowest way of hops across a cell, with the Fermi level at the conduction edge, in eV": {"cells": 8, "mean": {"r²SCAN": 0.01, "HSE06": 0.24, "DD-PBE0": 0.67, "HISS": 0.65, "HSE06, relaxed": 0.27}, "standard_deviation": {"r²SCAN": 0.08, "HSE06": 0.1, "DD-PBE0": 0.1, "HISS": 0.1, "HSE06, relaxed": 0.09}, "least": {"r²SCAN": -0.15, "HSE06": 0.07, "DD-PBE0": 0.51, "HISS": 0.48, "HSE06, relaxed": 0.13}, "most": {"r²SCAN": 0.09, "HSE06": 0.35, "DD-PBE0": 0.81, "HISS": 0.81, "HSE06, relaxed": 0.39}, "note": "In one of those cells a low site came from another search, which did anneal the film."}, "log10 of D, in cm²/s, at 100 °C": {"cells": 8, "mean": {"r²SCAN": -17.2, "HSE06": -17.7, "DD-PBE0": -17.8, "HISS": -18.5, "HSE06, relaxed": -17.6}, "standard_deviation": {"r²SCAN": 1.7, "HSE06": 2.0, "DD-PBE0": 2.0, "HISS": 1.9, "HSE06, relaxed": 2.0}, "note": "In one of those cells a low site came from another search, which did anneal the film."}, "log10 of D, in cm²/s, at 200 °C": {"cells": 8, "mean": {"r²SCAN": -13.9, "HSE06": -14.2, "DD-PBE0": -14.3, "HISS": -14.8, "HSE06, relaxed": -14.2}, "standard_deviation": {"r²SCAN": 1.3, "HSE06": 1.5, "DD-PBE0": 1.5, "HISS": 1.4, "HSE06, relaxed": 1.5}, "note": "In one of those cells a low site came from another search, which did anneal the film."}, "log10 of D, in cm²/s, at 300 °C": {"cells": 8, "mean": {"r²SCAN": -11.7, "HSE06": -12.0, "DD-PBE0": -12.1, "HISS": -12.5, "HSE06, relaxed": -12.0}, "standard_deviation": {"r²SCAN": 1.1, "HSE06": 1.2, "DD-PBE0": 1.2, "HISS": 1.2, "HSE06, relaxed": 1.2}, "note": "In one of those cells a low site came from another search, which did anneal the film."}, "log10 of D, in cm²/s, at 400 °C": {"cells": 8, "mean": {"r²SCAN": -10.3, "HSE06": -10.4, "DD-PBE0": -10.5, "HISS": -10.9, "HSE06, relaxed": -10.4}, "standard_deviation": {"r²SCAN": 0.9, "HSE06": 1.0, "DD-PBE0": 1.0, "HISS": 1.0, "HSE06, relaxed": 1.1}, "note": "In one of those cells a low site came from another search, which did anneal the film."}, "log10 of D at the edge, in cm²/s, at 100 °C": {"cells": 8, "mean": {"r²SCAN": -17.2, "HSE06": -17.7, "DD-PBE0": -18.6, "HISS": -19.0, "HSE06, relaxed": -17.6}, "standard_deviation": {"r²SCAN": 1.7, "HSE06": 2.0, "DD-PBE0": 2.8, "HISS": 2.3, "HSE06, relaxed": 2.0}, "note": "In one of those cells a low site came from another search, which did anneal the film."}, "log10 of D at the edge, in cm²/s, at 200 °C": {"cells": 8, "mean": {"r²SCAN": -13.9, "HSE06": -14.2, "DD-PBE0": -14.9, "HISS": -15.2, "HSE06, relaxed": -14.2}, "standard_deviation": {"r²SCAN": 1.3, "HSE06": 1.5, "DD-PBE0": 2.2, "HISS": 1.8, "HSE06, relaxed": 1.5}, "note": "In one of those cells a low site came from another search, which did anneal the film."}, "log10 of D at the edge, in cm²/s, at 300 °C": {"cells": 8, "mean": {"r²SCAN": -11.7, "HSE06": -12.0, "DD-PBE0": -12.6, "HISS": -12.8, "HSE06, relaxed": -12.0}, "standard_deviation": {"r²SCAN": 1.1, "HSE06": 1.2, "DD-PBE0": 1.8, "HISS": 1.5, "HSE06, relaxed": 1.2}, "note": "In one of those cells a low site came from another search, which did anneal the film."}, "log10 of D at the edge, in cm²/s, at 400 °C": {"cells": 8, "mean": {"r²SCAN": -10.3, "HSE06": -10.4, "DD-PBE0": -10.9, "HISS": -11.1, "HSE06, relaxed": -10.4}, "standard_deviation": {"r²SCAN": 0.9, "HSE06": 1.0, "DD-PBE0": 1.5, "HISS": 1.2, "HSE06, relaxed": 1.1}, "note": "In one of those cells a low site came from another search, which did anneal the film."}, "r²SCAN's_energy_at_charge_+1,_over_its_cell's_mean,_by_the_metals_about_the_O_eV": {"InZn2": "-0.41, with a standard deviation of 0.31 over 21 sites", "In2Zn": "-0.37, with a standard deviation of 0.30 over 19 sites", "Zn4": "-0.19, with a standard deviation of 0.26 over 25 sites", "InGaZn": "-0.15, with a standard deviation of 0.32 over 83 sites", "GaZn2": "-0.13, with a standard deviation of 0.28 over 52 sites", "InZn3": "-0.11, with a standard deviation of 0.32 over 60 sites", "In2Ga": "-0.02, with a standard deviation of 0.30 over 35 sites", "In2Zn2": "0.01, with a standard deviation of 0.29 over 80 sites", "GaZn3": "0.08, with a standard deviation of 0.38 over 47 sites", "InGaZn2": "0.10, with a standard deviation of 0.35 over 87 sites", "Ga2Zn": "0.14, with a standard deviation of 0.33 over 61 sites", "In3Zn": "0.14, with a standard deviation of 0.32 over 29 sites", "InGa2": "0.16, with a standard deviation of 0.46 over 24 sites", "In2GaZn": "0.20, with a standard deviation of 0.39 over 39 sites", "Ga2Zn2": "0.24, with a standard deviation of 0.40 over 12 sites", "InGa2Zn": "0.30, with a standard deviation of 0.42 over 14 sites"}}